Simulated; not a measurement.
{"formula": "Zr2ON2", "space_group": "P1", "property": "effective masses", "method": {"name": "r²SCAN without spin–orbit coupling or phonons, as the bare bands' conductivity masses, averaged over each edge's carriers at 300 K", "program": "The DFT code and BoltzTraP2 26.3.1", "known_error": "In our tests against HSE06 with spin–orbit coupling, r²SCAN's mean masses were 8% off for the electrons of 12 semiconductors and 13% off for the holes of nine, which were mostly too light."}, "notes": ["A carrier's mass is the harmonic mean over directions.", "The distance to the next band is the least at one k-point, among the states within 0.1 eV of the edge.", "Coordinates of k are in the reciprocal axes of the conventional cell.", "The remaining notes are on the crystal's structure and ground state.", "The gap in r²SCAN is typically 20 to 30% too narrow, by our tests."], "structure": {"cell": {"a": 8.776, "b": 8.785, "c": 8.794, "alpha": 109.49, "beta": 109.44, "gamma": 109.38}, "sites": [["Zr", "1a", 0, 0, 0], ["Zr", "1a", 0.0001, 0.4952, 0.5037], ["Zr", "1a", 0.0305, 0.2351, 0.7138], ["Zr", "1a", 0.2137, 0.4515, 0.1718], ["Zr", "1a", 0.2412, 0.6901, 0.9569], ["Zr", "1a", 0.2663, 0.2159, 0.4764], ["Zr", "1a", 0.2871, 0.9577, 0.7471], ["Zr", "1a", 0.4656, 0.1802, 0.2175], ["Zr", "1a", 0.4935, 0.4168, 0.9267], ["Zr", "1a", 0.4975, 0.9235, 0.4316], ["Zr", "1a", 0.53, 0.7405, 0.719], ["Zr", "1a", 0.7133, 0.4504, 0.6694], ["Zr", "1a", 0.737, 0.1908, 0.9545], ["Zr", "1a", 0.7553, 0.708, 0.4541], ["Zr", "1a", 0.7787, 0.9492, 0.2456], ["Zr", "1a", 0.9691, 0.6726, 0.2183], ["O", "1a", 0.0079, 0.2385, 0.443], ["O", "1a", 0.0199, 0.9345, 0.2267], ["O", "1a", 0.2001, 0.9301, 0.9525], ["O", "1a", 0.4774, 0.6574, 0.4335], ["O", "1a", 0.5203, 0.9455, 0.1857], ["O", "1a", 0.7665, 0.4451, 0.9338], ["O", "1a", 0.7998, 0.7444, 0.7366], ["O", "1a", 0.9848, 0.432, 0.2344], ["N", "1a", 0.0195, 0.7467, 0.4922], ["N", "1a", 0.2162, 0.7189, 0.2044], ["N", "1a", 0.232, 0.1582, 0.6851], ["N", "1a", 0.2592, 0.2488, 0.235], ["N", "1a", 0.2825, 0.6945, 0.7265], ["N", "1a", 0.2971, 0.4804, 0.9793], ["N", "1a", 0.4828, 0.4773, 0.7028], ["N", "1a", 0.4894, 0.1715, 0.4742], ["N", "1a", 0.5108, 0.9771, 0.6902], ["N", "1a", 0.5206, 0.2146, 0.0063], ["N", "1a", 0.7075, 0.6754, 0.1897], ["N", "1a", 0.7145, 0.4365, 0.421], ["N", "1a", 0.7384, 0.9655, 0.9969], ["N", "1a", 0.777, 0.9765, 0.5022], ["N", "1a", 0.9772, 0.1947, 0.9209], ["N", "1a", 0.9775, 0.4662, 0.7359]], "relaxed_in": "r²SCAN", "starting_structure": "a calculated one from the Materials Project"}, "values": {"electron_mass_mₑ": 0.7, "electron_masses_by_direction_mₑ": {"at 10° from [110]": 0.62, "at 13° from [1−1−1]": 0.7, "at 22° from the normal to the ab plane": 0.8}, "electron_density_of_states_mass_mₑ": 0.7, "effective_density_of_conduction_states_at_300_K_per_cm3": 1.5e+19, "conduction_bottom_at": "Γ", "distance_to_the_next_conduction_band_eV": 0.66, "hole_mass_mₑ": 2.5, "hole_masses_by_direction_mₑ": {"at 10° from [110]": 1.7, "at 17° from [011]": 2.9, "at 13° from [101]": 4.0}, "hole_density_of_states_mass_mₑ": 4.7, "effective_density_of_valence_states_at_300_K_per_cm3": 2.6e+20, "valence_top_at": "near k = (0.35, −0.29, 0.28)", "distance_to_the_next_valence_band_eV": 0.09}, "ground_state": {"method": "r²SCAN", "program": "dft", "energy_above_hull_meV_per_atom": 0, "magnetic_order": "none"}, "run_times": {"this_property": ["r²SCAN single point with band energies, 6 runs (40 atoms, 3×3×3 k-mesh): from 18 s (bands at 1 k-point) to 2.9 min (bands at 269 k-points) on 16 vCPUs (AMD EPYC), summing to 12 min.", "BoltzTraP2, band interpolation and Boltzmann transport (40 atoms, 6 bands, 596 irreducible k-points): 5 s on 4 vCPUs (Intel Xeon).", "Together these used 3.1 vCPU-hours."]}}